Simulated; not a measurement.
{"property": "core-level binding energies and their shifts (XPS)", "surface": "bare CoSi₂(111), ending in a Si–Co–Si trilayer", "species": "TiI4 (titanium tetraiodide), after a reaction on the surface. It is split into I3Ti (bonded to the surface's Co and Si) and I (bonded to the surface's Co and Si). Within the adsorbate 1 I–Ti bond opened.", "structure_from": "r²SCAN+rVV10 in our DFT code relaxed it, after a search with a learned potential. That search was for the whole adsorbate and met this product on the way, so other products may lie lower, and the barrier to it wasn't calculated. In that functional it lies at -3.17 eV from the clean slab and the free adsorbate.", "series": ["Core levels of the products of the adsorption of compounds of Ti on bare CoSi₂(111), ending in a Si–Co–Si trilayer, changing the ligands", "Core levels of the products of the adsorption of the compounds MI4 on bare CoSi₂(111), ending in a Si–Co–Si trilayer, changing the central atom M", "Core levels of the products of the adsorption of TiI4 on bare silicides and aluminides, changing the compound"], "slab": "The slab was cut from the bulk crystal, with 3 Si–Co–Si trilayers. The lowest is held at the bulk's places. Here its cell has 54 Si, 27 Co, Ti and 4 I in all, on 1.10 nm², which makes 0.91 of the added species per nm².", "definition": "A binding energy is the energy that takes one electron out of that atom's core shell, with the other electrons relaxed and the nuclei held, as in the main line of an X-ray photoelectron spectrum (XPS). It counts from the Fermi level. For a shift from a gas, the clean face's work function is added. A shift is this line less the other, so that a positive one is a higher binding energy. Its initial-state part is the change in the depth of the shell's Kohn–Sham level without a hole, and its final-state part is the rest, which is negative where the hole is better screened. Satellites, multiplets and vibrations are left out.", "method": "Plane-wave PAW DFT in VASP 6.6.1, in r²SCAN, RPBE and PBEsol, all on that one structure, with a cutoff of 450 eV, real-space projectors, Gaussian smearing of 0.15 eV, a shifted 3×3 mesh, and the Coulomb kernel cut off across the vacuum. The PAW files are Si_GW, Co, Ti_sv and I. Each energy is the difference of two self-consistent total energies, with and without the hole (ΔSCF). The hole is spherical and has no spin, and the rest of the core is frozen. The runs have no spin. The electron goes to the Fermi level. Our own classical correction, for a charge and its mirror image with the calculated dipole, takes out the repulsion of the hole's periodic images. Charges are Bader's, from critic2, and count the hole's own. They're only a rough guide to a shift, since a hole makes its atom's basin swell, and the border between two atoms of one element moves easily. So a species' gain of Bader electrons overstates what the hole draws from the slab, most of all where its atom is bonded to the surface. A bond here is a distance within about 0.4 Å of the sum of two covalent radii.", "scale": "The calculation gives only differences, so each functional is made to match one measured line of each element, which no shift depends on: Ti 2p3/2 at 453.8 eV from the Fermi level in titanium (as given by the X-Ray Data Booklet); I 3d5/2 at 627.56 eV in HI gas (as given by Beach, 1985); Co 2p3/2 at 778.06 eV from the Fermi level in CoTe₂ (as given by Shelke et al., 2025); Si 2p3/2 at 107.1 eV in SiH4 gas (our estimate from the 107.3 eV that Ozaki et al., 2016 give for Si 2p, which we take for the doublet's centre).", "known_errors": "Our lab check was on faces of metals, clean and with atoms or small molecules. r²SCAN missed 19 measured shifts of the substrate's own top atoms by 0.07 eV on average, or 20% of their mean size (RPBE by 0.06 eV and PBEsol by 0.06 eV), and by 0.1 at most, and had the right sign in 15 of the 15 of 0.2 eV or more. It missed 34 binding energies by 0.20 eV on average, or 0.05% (RPBE by 0.26 eV and PBEsol by 0.27 eV), and by 0.7 at most. In a change of those from one species or surface to another it missed by 0.29 eV, or 23% of the changes' mean size. That met our own marks. It had no case like this one, with such a species on this sort of substrate, so these values' errors may be larger. A transition metal's own line in a compound is less sure: r²SCAN missed 6 measured shifts of Ti, Cr, Fe and Co between gases by 0.45 eV on average, or 18% (HSE06 by 0.30 eV). The scale of Ti and Co is set in a metallic crystal, and carries over to other materials less well. On such scales r²SCAN's binding energies of gases were off from measurements by -0.1 to +0.1 eV for Sn, -1.2 to -0.3 eV for Ti, -1.1 to -0.3 eV for Cr, +0.3 to +0.4 eV for Fe and +0.2 to +0.9 eV for Co (at most 0.3%), and no other element was tested. A distance between such a line and another element's has that error too, and shifts between like compounds should be surer. On the molecules by which we chose the PAW files, r²SCAN's shifts differed on average from those of all-electron PySCF, whose whole core relaxes, by 0.09 eV for Ti (3%; 3 molecules; 0.10 eV in the final-state part alone), 0.05 eV for I (1%; 3 molecules; 0.32 eV in the final-state part alone), 0.04 eV for Co (5%; 2 molecules; 0.17 eV in the final-state part alone) and 0.18 eV for Si (7%; 6 molecules; 0.11 eV in the final-state part alone). In tests on Al, Cu or Ru, a line moved by 0.02 eV on average and 0.07 at most with the holes twice as far apart, at the same coverage (6 holes, in PBEsol); by 0.01 eV on average and 0.02 at most with a finer k-mesh (6 holes, in PBEsol); by 0.04 eV on average and 0.14 at most with a cutoff of 600 eV and exact projectors (6 holes, in r²SCAN). At the top of a tall species the holes' distance moved one by 0.11 eV. No thicker slab of a metal was tested. No shift of a surface species from a free molecule was checked against measurements, and such a one also has the error of the face's vacuum level. The lines are for this coverage, and include the field of the species in the other cells. In three PBEsol tests outside metals, a quarter of the coverage moved a line by 0.14 to 0.37 eV, or 14 to 27% of the species' change to the vacuum level. A line also depends on its structure: bonds 0.02 Å shorter moved one molecule's Hf 4f by 0.22 eV.", "not_calculated": "The lines of 2 further sorts of atom in or beside the species.", "substrate": {"about": "Its own lines are of a hole in a supercell of 81 atoms of the bulk crystal, at the slab's calculated lattice. The scales' crystals have lattices of their own, so even a pure metal's line can differ a little from the one that sets its scale.", "binding_energy_eV": {"Co 2p3/2": {"r²SCAN": 778.54, "RPBE": 778.61, "PBEsol": 778.59}, "Si 2p3/2": {"r²SCAN": 99.39, "RPBE": 99.5, "PBEsol": 99.58}}, "clean_face's_work_function_eV": {"r²SCAN": 5.29, "RPBE": 5.06, "PBEsol": 5.2}, "work_function_with_the_species_in_r²SCAN_eV": 4.95}, "lines": [{"line": "Ti 2p3/2", "atom": "Ti1", "which_is": "Ti in I3Ti, bonded to 3 I, and to 4 Si and 3 Co of the surface", "atoms_like_it_with_itself": 1, "bond_lengths_ang": {"I": [2.63, 2.84, 2.99], "surface Si": [2.5, 2.53, 2.68, 2.87], "surface Co": [2.67, 2.7, 2.83]}, "height_over_the_clean_face's_outermost_heavy_atom_ang": 1.2, "doubt": "So cases with and without spin compare poorly.", "binding_energy_eV": {"RPBE": 454.24, "PBEsol": 454.22}, "shifts": [{"from": "free TiI4's Ti bonded to 4 I", "eV": {"RPBE": -3.47, "PBEsol": -3.39}, "initial-state_part_in_r²SCAN_eV": -0.98, "final-state_part_in_r²SCAN_eV": -2.57}], "in_r²SCAN": {"bader_charge_without_and_with_the_hole_e": [1.44, 1.05], "species'_gain_of_bader_electrons_with_the_hole": 1.28, "correction_for_the_hole's_images_already_included_eV": 0.0}}, {"line": "I 3d5/2", "atom": "I2", "which_is": "I, bonded to Co and Si of the surface", "atoms_like_it_with_itself": 1, "bond_lengths_ang": {"surface Co": [2.66], "surface Si": [2.66]}, "height_over_the_clean_face's_outermost_heavy_atom_ang": 2.0, "binding_energy_eV": {"r²SCAN": 619.47, "RPBE": 619.53, "PBEsol": 619.54}, "shifts": [{"from": "free TiI4's I bonded to Ti", "eV": {"r²SCAN": -1.39, "RPBE": -1.49, "PBEsol": -1.43}, "initial-state_part_in_r²SCAN_eV": 0.95, "final-state_part_in_r²SCAN_eV": -2.34}], "in_r²SCAN": {"bader_charge_without_and_with_the_hole_e": [-0.28, 0.07], "species'_gain_of_bader_electrons_with_the_hole": 0.73, "correction_for_the_hole's_images_already_included_eV": 0.0}}, {"line": "I 3d5/2", "atom": "I3", "which_is": "I in I3Ti, bonded to Ti, and to Co of the surface", "atoms_like_it_with_itself": 1, "bond_lengths_ang": {"Ti": [2.84], "surface Co": [2.66]}, "height_over_the_clean_face's_outermost_heavy_atom_ang": 2.2, "binding_energy_eV": {"r²SCAN": 619.62, "RPBE": 619.68, "PBEsol": 619.7}, "shifts": [{"from": "free TiI4's I bonded to Ti", "eV": {"r²SCAN": -1.23, "RPBE": -1.33, "PBEsol": -1.27}, "initial-state_part_in_r²SCAN_eV": 1.16, "final-state_part_in_r²SCAN_eV": -2.39}], "in_r²SCAN": {"bader_charge_without_and_with_the_hole_e": [-0.3, 0.03], "species'_gain_of_bader_electrons_with_the_hole": 0.79, "correction_for_the_hole's_images_already_included_eV": 0.0}}, {"line": "I 3d5/2", "atom": "I4", "which_is": "I in I3Ti, bonded to Ti, and to Co and Si of the surface", "atoms_like_it_with_itself": 1, "bond_lengths_ang": {"Ti": [2.99], "surface Co": [2.64], "surface Si": [2.77]}, "height_over_the_clean_face's_outermost_heavy_atom_ang": 2.2, "binding_energy_eV": {"r²SCAN": 619.58, "RPBE": 619.64, "PBEsol": 619.66}, "shifts": [{"from": "free TiI4's I bonded to Ti", "eV": {"r²SCAN": -1.28, "RPBE": -1.38, "PBEsol": -1.32}, "initial-state_part_in_r²SCAN_eV": 1.02, "final-state_part_in_r²SCAN_eV": -2.3}], "in_r²SCAN": {"bader_charge_without_and_with_the_hole_e": [-0.32, 0.03], "species'_gain_of_bader_electrons_with_the_hole": 0.76, "correction_for_the_hole's_images_already_included_eV": 0.0}}, {"line": "I 3d5/2", "atom": "I5", "which_is": "I in I3Ti, bonded to Ti", "atoms_like_it_with_itself": 1, "bond_lengths_ang": {"Ti": [2.63]}, "height_over_the_clean_face's_outermost_heavy_atom_ang": 3.4, "binding_energy_eV": {"r²SCAN": 618.62, "RPBE": 618.75, "PBEsol": 618.76}, "shifts": [{"from": "free TiI4's I bonded to Ti", "eV": {"r²SCAN": -2.23, "RPBE": -2.27, "PBEsol": -2.22}, "initial-state_part_in_r²SCAN_eV": -0.33, "final-state_part_in_r²SCAN_eV": -1.9}], "in_r²SCAN": {"bader_charge_without_and_with_the_hole_e": [-0.5, 0.02], "species'_gain_of_bader_electrons_with_the_hole": 0.74, "correction_for_the_hole's_images_already_included_eV": -0.04}}, {"line": "Co 2p3/2", "atom": "Co6", "which_is": "surface Co bonded to 7 Si, and to I and Ti of the species", "atoms_like_it_with_itself": 2, "bond_lengths_ang": {"Si": "2.26 to 2.49", "species I": [2.66], "species Ti": [2.83]}, "height_over_the_clean_face's_outermost_heavy_atom_ang": -0.4, "binding_energy_eV": {"r²SCAN": 778.43, "RPBE": 778.48, "PBEsol": 778.49}, "shifts": [{"from": "the substrate's own line", "eV": {"r²SCAN": -0.11, "RPBE": -0.13, "PBEsol": -0.11}, "initial-state_part_in_r²SCAN_eV": 0.11, "final-state_part_in_r²SCAN_eV": -0.22}], "in_r²SCAN": {"bader_charge_without_and_with_the_hole_e": [-0.84, -0.57], "correction_for_the_hole's_images_already_included_eV": 0.0}}, {"line": "Si 2p3/2", "atom": "Si7", "which_is": "surface Si bonded to 4 Co and 2 Si, and to Ti of the species", "atoms_like_it_with_itself": 1, "bond_lengths_ang": {"Co": [2.23, 2.34, 2.34, 2.39], "Si": [2.59, 2.61], "species Ti": [2.68]}, "height_over_the_clean_face's_outermost_heavy_atom_ang": -1.4, "binding_energy_eV": {"r²SCAN": 99.68, "RPBE": 99.74, "PBEsol": 99.82}, "shifts": [{"from": "the substrate's own line", "eV": {"r²SCAN": 0.29, "RPBE": 0.25, "PBEsol": 0.24}, "initial-state_part_in_r²SCAN_eV": 0.25, "final-state_part_in_r²SCAN_eV": 0.04}], "in_r²SCAN": {"bader_charge_without_and_with_the_hole_e": [0.44, -0.52], "correction_for_the_hole's_images_already_included_eV": 0.0}}, {"line": "Co 2p3/2", "atom": "Co8", "which_is": "surface Co bonded to 7 Si, and to I of the species", "atoms_like_it_with_itself": 1, "bond_lengths_ang": {"Si": "2.19 to 2.36", "species I": [2.66]}, "height_over_the_clean_face's_outermost_heavy_atom_ang": -0.6, "binding_energy_eV": {"r²SCAN": 778.35, "RPBE": 778.41, "PBEsol": 778.41}, "shifts": [{"from": "the substrate's own line", "eV": {"r²SCAN": -0.19, "RPBE": -0.2, "PBEsol": -0.18}, "initial-state_part_in_r²SCAN_eV": -0.1, "final-state_part_in_r²SCAN_eV": -0.09}], "in_r²SCAN": {"bader_charge_without_and_with_the_hole_e": [-1.02, -0.71], "correction_for_the_hole's_images_already_included_eV": 0.0}}, {"line": "Co 2p3/2", "atom": "Co9", "which_is": "surface Co bonded to 7 Si, and to Ti of the species", "atoms_like_it_with_itself": 1, "bond_lengths_ang": {"Si": "2.21 to 2.34", "species Ti": [2.67]}, "height_over_the_clean_face's_outermost_heavy_atom_ang": -0.6, "binding_energy_eV": {"r²SCAN": 778.44, "RPBE": 778.48, "PBEsol": 778.48}, "shifts": [{"from": "the substrate's own line", "eV": {"r²SCAN": -0.1, "RPBE": -0.12, "PBEsol": -0.11}, "initial-state_part_in_r²SCAN_eV": 0.09, "final-state_part_in_r²SCAN_eV": -0.19}], "in_r²SCAN": {"bader_charge_without_and_with_the_hole_e": [-1.1, -0.79], "correction_for_the_hole's_images_already_included_eV": 0.0}}], "agreement_of_the_functionals": {"shifts_whose_sign_they_agree_on": 9, "shifts_whose_sign_they_disagree_on": 0, "their_mean_span": "0.07 eV, or 6% of the shifts' mean size"}, "clean_face's_top_atoms'_binding_energies_in_r²SCAN_eV": ["Si bonded to 3 Co and 3 Si, 0.0 Å deep: 98.54", "Co bonded to 7 Si, 0.7 Å deep: 778.24", "Si bonded to 4 Co and 3 Si, 1.4 Å deep: 99.23", "Si bonded to 4 Co, 2.9 Å deep: 99.33"], "structure": {"about": "In Å, with z along the outward normal. The atoms with lines are numbered, and the rest of the species and the slab's nearest atoms follow.", "cell_ang": [[11.259, 0.0, 0.0], [-5.629, 9.75, 0.0], [0.0, 0.0, 21.0]], "atoms": ["Ti1 0.00 0.00 0.00", "I2 -3.60 2.93 0.77", "I3 0.75 2.56 0.96", "I4 2.58 -1.16 0.96", "I5 -1.32 -0.70 2.16", "Co6 0.16 2.32 -1.62", "Si7 0.20 0.18 -2.67", "Co8 -3.62 2.33 -1.82", "Co9 -1.71 -0.91 -1.85", "Si -1.80 1.23 -1.29", "Co 0.18 0.18 -4.90", "Si 2.17 1.35 -1.29", "Si -3.61 -2.02 -1.24", "Si -5.53 1.21 -1.30", "Si 0.08 -2.17 -1.23", "Si -5.46 3.41 -2.72", "Si -3.59 4.58 -1.31", "Si -3.60 0.15 -2.69", "Si -1.72 -0.92 -4.18", "Si -3.59 2.34 -4.16", "Si -1.74 -3.07 -2.72", "Co 2.01 -0.86 -1.60", "Si 0.17 4.63 -1.26", "Si -1.69 3.43 -2.63", "Si 2.01 3.44 -2.67", "Si 0.16 2.35 -4.11", "Si 2.05 -0.91 -4.13", "Si 4.01 -2.04 -1.24"]}, "run_times": ["the ground state of a slab in VASP, in PBEsol and then RPBE and then r²SCAN (86 atoms): 1,500 s on 16 vCPUs (AMD EPYC).", "a core hole of a slab in VASP, in PBEsol and then RPBE and then r²SCAN, 9 runs (86 atoms): 984 to 2,436 s each on 16 vCPUs (AMD EPYC, Intel Xeon)."]}